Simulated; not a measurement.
{"material": "amorphous SiO₂/largely crystalline HfO₂ with an oxide layer of 75% Sr and 25% Y", "family": "dipole layers between amorphous silica and largely crystalline hafnia", "design": {"dopant": "Y", "codopant": "Sr", "share": 75}, "added_cations_1e14_per_cm2": {"Sr": 5.44, "Y": 1.81}, "method": "Learned potentials made this structure. NEP89 quenched the two films, and PET-MAD relaxed them, and then, with every mass set to 25 u, melted the middle of the stack at 5000 K, held it at 3200 K for 4.5 ps, cooled it to 1400 K in 9 ps and then to 100 K, and relaxed it. r²SCAN at 500 eV (PAW, Γ point, dipole correction) then relaxed it for up to 12 steps, towards 0.12 eV/Å. Atoms tagged 0 stayed where the potentials put them, and those tagged 2 moved as one body. The undoped stacks' and crystalline oxides' values were calculated beforehand in the DFT code, with the same PAW files. A threshold shift is the vacuum step of a blank, which is the same stack with a layer of HfO₂, less this stack's.", "check_against_measurements": "This method missed its check: for six elements, differences between mean shifts were 0.32 V off, where 0.25 was allowed and predicting no change gives 0.44. That supports a large change's direction, and not its size. The other quantities are unchecked. Measured with Sr alone, in other stacks: the most negative of five caps of unknown dose (Kirsch et al., Applied Physics Letters, 2008), whose shifts were 0.25 to 0.6 V in size (Sivasubramani et al., VLSI Symposium 2007). Measured with Y alone, in other stacks: −0.14 V for 0.1 nm of its oxide, and −0.22 V for 0.7 nm (Zheng et al., IEEE Transactions on Electron Devices, 2022).", "limits": "There is no silicon channel, gate metal or fixed charge, and the layer was put at the interface by hand. The potentials have no explicit long-range electrostatics. PET-MAD's energies favour large dipoles more than r²SCAN's do, so it probably exaggerates differences between layers. The slab's free faces can set its gap. The melt's height is fixed by an assumed volume for each oxide, which the added thickness mostly repeats.", "note": "This is one small glass. Its step scatters from glass to glass by 0.6 to 1.2 V, depending on the layer, so only the mean of many is a prediction. A state's shares are as the DFT code divides it among the atoms, and another division would give other shares.", "zero_of_the_shifts": "The blank only adds HfO₂ to HfO₂, which should shift nothing, yet its vacuum step lies 0.26 ± 0.05 V from that of the stack with no layer, for an unknown cause. So the zero of these shifts is unsure by about that much, and those from the blank were mostly more negative than the measured ones.", "threshold_shift_of_all_cells_V": {"mean": -1.021, "standard_error": 0.069, "cells": 126, "mean_from_the_stack_with_no_layer": -0.76}, "r2SCAN": {"vacuum_step_hafnia_less_silica_eV": 1.525, "slab_gap_eV": 1.783, "highest_filled_state_shares": {"O": 0.95, "Si": 0.0, "Hf": 0.05, "Sr": 0.0, "Y": 0.0}, "lowest_empty_state_shares": {"O": 0.54, "Si": 0.43, "Hf": 0.0, "Sr": 0.03, "Y": 0.0}, "threshold_shift_V": -3.17, "largest_force_left_eV_per_angstrom": 0.092, "dopants": {"Sr": {"effective_coordination_number": 4.42, "oxygen_bond_angstrom": 2.446, "share_of_its_oxygens_on_Si": 0.74, "share_of_its_oxygens_on_Hf": 0.32}, "Y": {"effective_coordination_number": 4.87, "oxygen_bond_angstrom": 2.239, "share_of_its_oxygens_on_Si": 0.44, "share_of_its_oxygens_on_Hf": 0.56}}, "Si_O_Si_bridges": 41, "oxygens_on_one_Si": 13, "O_O_bonds": 0}, "structure_from_the_learned_potentials": {"cell_angstrom": [10.5, 10.5, 29.0], "elements": "O O O O O O Si Si Si O O O Si O Si Si Si Si O O O O O Si O O O Si O O Si O O O Si O O O Si O O Si O O O O O Si Si O Si O O O O O Si O O Si O Si O Si Si Si O O Si O O O O Hf Hf O Hf Hf O O Hf O O O Hf O O O O O O O Hf O Hf O O O O O Hf Hf O O O Hf Hf Hf O Hf O Hf O O O Hf O Hf O O O O O Hf O O O O O Hf O O Hf O Hf O O O Hf O O Hf Hf O O Sr Sr O Sr O Sr O Y O Sr Sr O Y O O O", "tags": "11001100000011010001100001110101101101101100000100001011100001010101011112222112122221212122212121222122211211112112121221211112221211111111221211111111111111111", "positions_angstrom": [[0.382, 5.522, 12.331], [3.756, 5.95, 14.031], [2.245, 6.961, 5.984], [9.739, 0.756, 5.197], [9.947, 1.291, 10.109], [7.931, 10.149, 9.33], [4.377, 3.445, 6.765], [8.325, 4.834, 6.546], [2.793, 5.748, 6.912], [3.972, 4.904, 6.133], [1.731, 2.239, 8.836], [9.006, 8.667, 5.525], [5.571, 1.024, 11.901], [5.586, 0.288, 13.336], [6.05, 4.673, 8.774], [8.521, 8.918, 13.1], [5.438, 9.182, 6.602], [8.047, 7.608, 6.322], [8.058, 1.578, 6.968], [1.619, 2.134, 11.471], [3.697, 7.52, 10.723], [2.16, 9.079, 7.735], [0.265, 2.458, 6.774], [9.608, 6.411, 8.557], [4.755, 3.789, 8.326], [6.915, 3.936, 9.875], [5.282, 5.822, 16.219], [9.287, 10.313, 10.278], [3.973, 8.956, 5.926], [5.756, 4.699, 12.146], [6.451, 1.424, 6.846], [7.519, 7.728, 12.82], [2.561, 5.597, 16.282], [10.213, 9.863, 7.404], [9.859, 4.93, 11.252], [0.084, 3.815, 10.274], [1.187, 9.284, 5.327], [5.644, 6.169, 9.368], [2.562, 1.076, 12.329], [9.506, 5.06, 7.658], [9.45, 6.107, 10.136], [3.95, 5.209, 15.489], [5.422, 9.258, 8.245], [1.712, 4.614, 7.384], [3.032, 2.526, 6.652], [6.487, 8.022, 6.195], [5.645, 2.652, 6.134], [4.257, 6.934, 9.416], [9.346, 2.083, 6.108], [3.34, 6.514, 8.225], [2.411, 8.58, 6.199], [6.914, 4.845, 7.392], [9.952, 8.448, 13.653], [8.411, 7.38, 7.931], [0.1, 9.342, 9.851], [8.859, 9.933, 11.792], [0.705, 2.337, 10.149], [0.404, 7.352, 8.328], [8.251, 6.157, 5.609], [1.647, 2.975, 7.406], [6.047, 0.08, 6.042], [6.187, 10.034, 14.682], [5.942, 1.275, 8.379], [6.937, 3.835, 11.517], [10.173, 9.781, 5.783], [6.31, 10.388, 9.189], [8.738, 3.546, 5.624], [5.747, 10.42, 10.698], [0.667, 8.96, 8.348], [6.659, 2.218, 11.819], [2.083, 10.091, 12.212], [4.052, 1.587, 11.737], [5.64, 6.999, 19.901], [2.153, 4.545, 22.27], [9.15, 4.539, 22.276], [0.401, 0.404, 21.979], [0.406, 7.129, 23.372], [7.4, 8.118, 19.616], [5.69, 9.563, 20.081], [7.404, 5.654, 21.992], [9.154, 0.329, 18.61], [7.404, 0.405, 21.986], [5.655, 5.985, 23.803], [0.385, 3.126, 21.788], [3.902, 1.876, 23.371], [9.158, 7.016, 19.706], [2.151, 0.736, 23.789], [4.028, 9.453, 18.086], [5.65, 3.173, 23.756], [2.185, 9.54, 20.049], [2.161, 8.429, 23.735], [3.92, 8.378, 21.783], [0.397, 1.877, 23.371], [7.359, 4.32, 18.172], [3.911, 7.131, 23.371], [9.145, 5.764, 16.24], [9.157, 8.426, 23.749], [7.281, 6.822, 18.002], [2.157, 5.989, 23.795], [2.145, 3.175, 23.738], [5.656, 9.79, 22.267], [0.423, 8.088, 19.606], [9.153, 0.731, 23.796], [3.906, 0.405, 21.977], [5.661, 8.427, 23.746], [7.433, 2.951, 19.651], [5.769, 0.318, 18.4], [5.656, 4.54, 22.279], [5.769, 0.44, 15.963], [3.933, 2.893, 19.652], [2.15, 4.275, 20.129], [5.644, 5.559, 18.416], [5.648, 0.73, 23.794], [9.156, 4.262, 20.086], [2.161, 6.996, 19.945], [7.4, 1.877, 23.378], [3.839, 6.884, 18.093], [9.152, 9.79, 22.269], [7.796, 9.815, 14.357], [9.159, 5.983, 23.8], [3.91, 3.126, 21.79], [0.345, 9.511, 18.149], [3.908, 5.653, 21.986], [2.067, 0.286, 18.359], [9.173, 1.747, 20.015], [5.67, 1.752, 19.848], [4.078, 3.634, 15.133], [9.144, 3.174, 23.754], [7.398, 3.124, 21.793], [2.154, 9.795, 22.263], [9.136, 9.518, 20.154], [0.402, 5.651, 21.986], [3.913, 8.164, 19.684], [2.182, 1.781, 19.773], [0.399, 2.926, 19.64], [3.997, 1.54, 17.963], [0.325, 1.479, 18.073], [7.463, 9.51, 18.117], [2.158, 5.549, 18.437], [5.664, 4.281, 20.132], [0.4, 8.376, 21.786], [7.408, 7.131, 23.378], [9.186, 5.544, 18.192], [7.41, 8.375, 21.788], [2.009, 8.186, 14.736], [3.433, 3.927, 12.78], [5.296, 7.146, 12.66], [7.496, 1.499, 18.124], [1.305, 7.9, 12.052], [5.417, 8.61, 14.852], [0.555, 6.263, 15.013], [2.445, 0.056, 16.347], [3.871, 1.602, 15.764], [0.549, 6.789, 17.992], [7.34, 7.06, 15.631], [0.861, 10.207, 14.676], [8.479, 4.271, 11.879], [3.54, 8.183, 16.155], [0.432, 4.281, 18.154], [3.931, 4.29, 18.216], [2.557, 1.618, 13.85]]}, "structure_after_r2SCAN": {"cell_angstrom": [10.5, 10.5, 29.0], "elements": "O O O O O O Si Si Si O O O Si O Si Si Si Si O O O O O Si O O O Si O O Si O O O Si O O O Si O O Si O O O O O Si Si O Si O O O O O Si O O Si O Si O Si Si Si O O Si O O O O Hf Hf O Hf Hf O O Hf O O O Hf O O O O O O O Hf O Hf O O O O O Hf Hf O O O Hf Hf Hf O Hf O Hf O O O Hf O Hf O O O O O Hf O O O O O Hf O O Hf O Hf O O O Hf O O Hf Hf O O Sr Sr O Sr O Sr O Y O Sr Sr O Y O O O", "tags": "11001100000011010001100001110101101101101100000100001011100001010101011112222112122221212122212121222122211211112112121221211112221211111111221211111111111111111", "positions_angstrom": [[0.484, 5.499, 12.258], [3.75, 6.029, 13.698], [2.245, 6.961, 5.984], [9.739, 0.756, 5.197], [9.898, 1.348, 9.964], [7.93, 10.142, 9.247], [4.377, 3.445, 6.765], [8.325, 4.834, 6.546], [2.793, 5.748, 6.912], [3.972, 4.904, 6.133], [1.731, 2.239, 8.836], [9.006, 8.667, 5.525], [5.578, 1.104, 11.833], [5.59, 0.469, 13.313], [6.05, 4.673, 8.774], [8.673, 8.999, 12.968], [5.438, 9.182, 6.602], [8.047, 7.608, 6.322], [8.058, 1.578, 6.968], [1.572, 2.108, 11.424], [3.776, 7.534, 10.72], [2.16, 9.079, 7.735], [0.265, 2.458, 6.774], [9.608, 6.411, 8.557], [4.755, 3.789, 8.326], [6.995, 3.933, 9.796], [5.524, 5.915, 15.762], [9.295, 10.357, 10.187], [3.973, 8.956, 5.926], [5.778, 4.71, 11.974], [6.451, 1.424, 6.846], [7.724, 7.766, 12.68], [2.832, 5.634, 16.03], [10.213, 9.863, 7.404], [9.901, 4.95, 11.226], [0.096, 3.842, 10.208], [1.187, 9.284, 5.327], [5.661, 6.18, 9.309], [2.606, 1.1, 12.249], [9.506, 5.06, 7.658], [9.433, 6.108, 10.118], [4.154, 5.295, 15.14], [5.422, 9.258, 8.245], [1.712, 4.614, 7.384], [3.032, 2.526, 6.652], [6.487, 8.022, 6.195], [5.645, 2.652, 6.134], [4.277, 6.942, 9.404], [9.346, 2.083, 6.108], [3.34, 6.514, 8.225], [2.411, 8.58, 6.199], [6.914, 4.845, 7.392], [10.103, 8.594, 13.539], [8.411, 7.38, 7.931], [0.105, 9.396, 9.809], [8.861, 10.052, 11.691], [0.674, 2.349, 10.117], [0.404, 7.352, 8.328], [8.251, 6.157, 5.609], [1.647, 2.975, 7.406], [6.047, 0.08, 6.042], [6.329, 10.11, 14.53], [5.942, 1.275, 8.379], [6.996, 3.838, 11.443], [10.173, 9.781, 5.783], [6.314, 10.387, 9.186], [8.738, 3.546, 5.624], [5.764, 10.427, 10.693], [0.667, 8.96, 8.348], [6.728, 2.229, 11.706], [2.28, 10.09, 12.053], [4.076, 1.687, 11.615], [5.95, 7.065, 19.602], [2.479, 4.632, 21.937], [9.476, 4.625, 21.944], [0.727, 0.49, 21.646], [0.732, 7.215, 23.039], [7.709, 8.207, 19.304], [6.036, 9.631, 19.754], [7.73, 5.74, 21.659], [9.476, 0.419, 18.282], [7.73, 0.491, 21.653], [5.981, 6.071, 23.47], [0.711, 3.212, 21.455], [4.228, 1.962, 23.038], [9.472, 7.103, 19.383], [2.477, 0.822, 23.456], [4.337, 9.551, 17.837], [5.976, 3.26, 23.423], [2.471, 9.616, 19.718], [2.487, 8.515, 23.402], [4.246, 8.464, 21.45], [0.723, 1.963, 23.038], [7.639, 4.388, 17.855], [4.237, 7.217, 23.038], [9.325, 5.747, 15.973], [9.483, 8.512, 23.416], [7.565, 6.897, 17.708], [2.483, 6.075, 23.462], [2.47, 3.262, 23.405], [5.982, 9.877, 21.934], [0.725, 8.183, 19.259], [9.479, 0.817, 23.463], [4.231, 0.491, 21.644], [5.987, 8.513, 23.413], [7.74, 3.019, 19.33], [6.085, 0.396, 18.093], [5.982, 4.626, 21.946], [6.005, 0.492, 15.833], [4.238, 2.985, 19.34], [2.47, 4.35, 19.792], [5.937, 5.63, 18.123], [5.973, 0.817, 23.461], [9.466, 4.341, 19.735], [2.462, 7.083, 19.608], [7.726, 1.963, 23.046], [4.169, 6.963, 17.775], [9.478, 9.876, 21.936], [7.911, 9.916, 14.169], [9.485, 6.07, 23.467], [4.236, 3.212, 21.457], [0.661, 9.592, 17.747], [4.234, 5.739, 21.654], [2.419, 0.375, 18.091], [9.507, 1.831, 19.675], [5.972, 1.836, 19.514], [4.25, 3.723, 14.757], [9.469, 3.26, 23.421], [7.724, 3.21, 21.46], [2.48, 9.881, 21.93], [9.48, 9.599, 19.802], [0.728, 5.738, 21.653], [4.235, 8.226, 19.389], [2.487, 1.858, 19.489], [0.72, 3.003, 19.311], [4.252, 1.637, 17.659], [0.668, 1.56, 17.716], [7.786, 9.587, 17.782], [2.46, 5.624, 18.138], [5.97, 4.362, 19.798], [0.726, 8.462, 21.453], [7.734, 7.217, 23.045], [9.451, 5.599, 17.932], [7.736, 8.461, 21.455], [2.118, 8.252, 14.644], [3.342, 4.003, 12.54], [5.516, 7.113, 12.549], [7.818, 1.581, 17.81], [1.658, 7.874, 12.314], [5.573, 8.685, 14.62], [0.785, 6.224, 14.975], [2.827, 0.053, 16.066], [4.122, 1.69, 15.476], [0.846, 6.873, 17.635], [7.617, 7.141, 15.376], [0.905, 10.259, 14.837], [8.522, 4.281, 11.848], [3.751, 8.322, 15.959], [0.743, 4.364, 17.82], [4.246, 4.371, 17.888], [2.573, 1.683, 13.741]]}, "run_times": ["melt and quench of 2 cells with the learned potential PET-MAD, 64 runs (161 atoms): 2,506 to 7,075 s each on 4 vCPUs (AMD EPYC, Intel Xeon).", "r²SCAN relaxation, 128 runs (161 atoms): 135 to 1,122 s each on 16 vCPUs (AMD EPYC, Intel Xeon).", "HSE06 single point, 4 runs (161 atoms): 545 to 1,214 s each on 16 vCPUs (AMD EPYC, Intel Xeon)."]}